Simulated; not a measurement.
{"formula": "Ti5Al2Sn", "space_group": "I4/mcm", "property": "electric field gradients and quadrupole couplings", "method": {"name": "r²SCAN", "program": "dft", "known_error": "In our tests on 74 crystals, none a known magnet or with a U, 83 quadrupole couplings lay typically 10% from the measured ones, but small ones can be far off, and in four salts with nearly degenerate d orbitals Fe's Mössbauer splittings were mostly 1.6 to 3 times too large."}, "notes": ["The gradients are for atoms at rest. Vzz is the tensor's principal value of largest size. A coupling is the size of eQVzz/h, for the isotope's tabulated quadrupole moment Q (Stone, IAEA, INDC(NDS)-0833, 2021). A site's number counts its element's sites in the structure's order.", "Spin–orbit coupling is left out, which can move the gradients at and beside Sn. In our tests it moved some heavy elements' by next to nothing, and Bi's in Bi₂Se₃ by over half.", "The remaining notes are on the crystal's structure and ground state.", "r²SCAN can give a metal moments that are too large, or that the real one lacks, and can choose the wrong order."], "caution": "Some of these results are doubtful; see the notes after them.", "structure": {"cell": {"a": 7.022, "c": 11.403}, "sites": [["Ti", "4c", 0, 0, 0], ["Ti", "16l", 0.1582, 0.6582, 0.155], ["Al", "8h", 0.3636, 0.8636, 0], ["Sn", "4a", 0, 0, 0.25]], "relaxed_in": "r²SCAN", "starting_structure": "a calculated one from the Alexandria database"}, "values": {"sites": {"Ti1": {"Vzz_1e21_V_per_m2": 3.65, "asymmetry": 0.33, "isotope": "49Ti", "quadrupole_coupling_size_MHz": 21.8, "highest_NQR_line_MHz": 4.62}, "Ti2": {"Vzz_1e21_V_per_m2": 1.81, "asymmetry": 0.52, "isotope": "49Ti", "quadrupole_coupling_size_MHz": 10.8, "highest_NQR_line_MHz": 2.26}, "Al": {"Vzz_1e21_V_per_m2": -1.85, "asymmetry": 0.39, "Vzz_axis": "at right angles to c", "isotope": "27Al", "quadrupole_coupling_size_MHz": 6.56, "highest_NQR_line_MHz": 1.92}, "Sn": {"Vzz_1e21_V_per_m2": 2.09, "asymmetry": 0.41}}}, "ground_state": {"method": "r²SCAN", "program": "dft", "energy_above_hull_meV_per_atom": 74, "magnetic_order": "ferrimagnetic", "kind_of_order_is_decided_in_this_method": false}, "notes_on_the_results": {"notes": ["By Löwdin's projections, Al's p orbital along the axis of Vzz holds 0.96 electrons, and the two across it 0.86 each on average. These counts move charge from anions to cations, so they compare only between sites with like neighbours, and to about 0.03 electron. In our tests an imbalance of under 0.2 electron followed the gradient poorly.", "At Ti1, Ti2 and Sn, a coarser mesh of k-points may change the gradient by up to a quarter, or by 0.04 × 10²¹ V/m² where it is small.", "The gradients are those of the magnetic state, whose order, uneven filling of the orbitals or slight distortion can give a site a gradient or an asymmetry that the structure's symmetry forbids. Where it makes a site's atoms differ, the largest is given. Vzz runs from −1.85 to −0.54 at Al and from −1.49 to +1.81 at Ti2. An NQR line leaves out the hyperfine field of that order, which would split it.", "The remaining notes are on the crystal's structure and ground state.", "Another structure of this formula, one from Alexandria in space group I4/mmm, lies 62 meV per atom below the crystal.", "The magnetic order is undecided, since the lowest states are too close to rank with confidence.", "In its magnetic order, a distortion strains the crystal by up to 0.6% and shifts atoms by up to 0.07 Å, which is averaged out in the structure that is given."]}, "run_times": {"this_property": ["r²SCAN single point with electric field gradients, 2 runs (16 atoms, spin-polarised): 1.7 min (300 k-points) and 3.8 min (9×9×9 k-mesh) on 16 vCPUs (Intel Xeon).", "r²SCAN single point (16 atoms, 300 k-points, spin-polarised): 2.0 min on 16 vCPUs (Intel Xeon).", "Together these used 2.0 vCPU-hours."]}}